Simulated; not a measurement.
{"formula": "Ba4SbPO", "space_group": "I4mm", "property": "Seebeck coefficient against doping and temperature", "of": {"carriers": "holes"}, "method": {"name": "Boltzmann equation at a constant relaxation time, on HSE06's bands with spin–orbit coupling, as our own script fitted them to its levels and r²SCAN's", "program": "The DFT code and BoltzTraP2 26.3.1", "known_error": "In our tests on 16 doped crystals with gaps under 1 eV in r²SCAN, it missed 66 measured coefficients by 20 μV/K in the median, and nine in ten by under 70. Our checks add no k-points between the lines that a note describes, so a value can occasionally be off by several times what they show, above all where many bands cross near an edge, as in a supercell."}, "notes": ["Each mass is that of one parabolic band with as many holes and the same conductivity or Seebeck coefficient.", "The values without an axis are for grains of all orientations side by side.", "While one sign of carrier conducts, the coefficient depends on how the relaxation time changes with energy, and not on its length. The second set of values has scattering in proportion to the density of states, which in doped crystals missed measurements by more, nearly always falling short, and sometimes had the wrong sign.", "Doping only moves the Fermi level in the static crystal's bands, which is crude at 10²¹ per cm³. Phonon drag and polarons are left out, and whether the crystal can be so doped or so heated isn't calculated.", "The remaining notes are on the crystal's structure and ground state.", "Without spin–orbit coupling, a narrow gap in r²SCAN+rVV10 of a compound of Sb, Te, Hg or Tl can be too wide as well as too narrow.", "With spin–orbit coupling a gap in r²SCAN+rVV10 is usually too narrow, so it needn't be nearer the real one than the gap without."], "structure": {"cell": {"a": 5.131, "c": 18.069}, "sites": [["Ba", "2a", 0, 0, 0], ["Ba", "2a", 0, 0, 0.3591], ["Ba", "4b", 0, 0.5, 0.1623], ["Sb", "2a", 0, 0, 0.8057], ["P", "2a", 0, 0, 0.536], ["O", "2a", 0, 0, 0.1414]], "relaxed_in": "r²SCAN+rVV10", "starting_structure": "a calculated one from the Alexandria database"}, "values": {"net_doping_per_cm3": [1e+18, 1e+19, 1e+20, 1e+21], "seebeck_coefficient_microvolt_per_K": {"300 K": [381, 195, 71, 34], "600 K": [491, 298, 138, 65], "900 K": [566, 376, 200, 95]}, "seebeck_coefficient_with_scattering_by_density_of_states_microvolt_per_K": {"300 K": [321, 136, 17, -28], "600 K": [413, 219, 55, -30], "900 K": [469, 281, 101, -18]}, "seebeck_coefficient_by_axis_microvolt_per_K": {"a": {"300 K": [381, 195, 73, 32], "600 K": [492, 299, 140, 63], "900 K": [567, 377, 201, 93]}, "c": {"300 K": [381, 194, 53, 70], "600 K": [476, 281, 113, 104], "900 K": [549, 360, 188, 133]}}, "conductivity_over_relaxation_time_1e18_per_ohm_m_s": {"300 K": [0.075, 0.71, 5.3, 23], "600 K": [0.058, 0.57, 4.6, 22], "900 K": [0.044, 0.43, 3.7, 20]}, "conductivity_over_relaxation_time_by_axis_1e18_per_ohm_m_s": {"a": {"300 K": [0.1, 0.98, 7.3, 33], "600 K": [0.08, 0.78, 6.4, 31], "900 K": [0.061, 0.59, 5.1, 28]}, "c": {"300 K": [0.02, 0.19, 1.3, 4.0], "600 K": [0.015, 0.14, 1.0, 4.2], "900 K": [0.01, 0.098, 0.8, 4.3]}}, "undoped_seebeck_coefficient_microvolt_per_K": {"600 K": -183, "900 K": -174}, "undoped_seebeck_coefficient_with_scattering_by_density_of_states_microvolt_per_K": {"600 K": -404, "900 K": -345}, "undoped_seebeck_coefficient_by_axis_microvolt_per_K": {"a": {"600 K": -170, "900 K": -167}, "c": {"600 K": -306, "900 K": -247}}, "undoped_conductivity_over_relaxation_time_1e18_per_ohm_m_s": {"600 K": 9e-05, "900 K": 0.0052}, "undoped_conductivity_over_relaxation_time_by_axis_1e18_per_ohm_m_s": {"a": {"600 K": 0.00012, "900 K": 0.0071}, "c": {"600 K": 2.6e-05, "900 K": 0.0014}}, "undoped_carriers_of_each_sign_per_cm3": {"600 K": 630000000000000.0, "900 K": 4.4e+16}, "fermi_level_below_the_valence_band_top_eV": {"300 K": [-0.05, 0.02, 0.15, 0.39], "600 K": [-0.17, -0.04, 0.12, 0.37], "900 K": [-0.32, -0.14, 0.06, 0.34]}, "conductivity_mass_in_electron_masses": {"300 K": [0.38, 0.39, 0.53, 1.2], "600 K": [0.48, 0.5, 0.61, 1.3], "900 K": [0.65, 0.66, 0.76, 1.4]}, "seebeck_mass_in_electron_masses": {"300 K": [0.42, 0.43, 0.53, 1.1], "600 K": [0.49, 0.5, 0.58, 1.1], "900 K": [0.61, 0.62, 0.69, 1.1]}, "highest_power_factor_over_relaxation_time_1e10_W_per_m_K2_s": {"300 K": 2.9, "600 K": 9.4, "900 K": 18}, "doping_at_that_power_factor_per_cm3": {"300 K": 2e+19, "600 K": 1e+21, "900 K": 1e+21}, "seebeck_coefficient_at_that_power_factor_microvolt_per_K": {"300 K": 135, "600 K": 65, "900 K": 95}, "with_a_coefficient_of_at_least_100_microvolt_per_K": {"highest_power_factor_over_relaxation_time_1e10_W_per_m_K2_s": {"600 K": 8.8, "900 K": 18}, "doping_at_that_power_factor_per_cm3": {"600 K": 2e+20, "900 K": 9e+20}, "seebeck_coefficient_at_that_power_factor_microvolt_per_K": {"600 K": 117, "900 K": 100}}, "gap_of_these_bands_eV": 1.07}, "ground_state": {"method": "r²SCAN+rVV10", "program": "dft", "energy_above_hull_meV_per_atom": 2, "magnetic_order": "none"}, "notes_on_the_results": {"notes": ["The bands are r²SCAN's, corrected by a fit to HSE06's own levels at 51 k-points. Near the edges the fit misses a point that is left out of it by about 5 meV, on average.", "The bands have a gap of 1.07 eV, against a gap of 0.83 eV in r²SCAN with spin–orbit coupling.", "Within 0.3 eV of their top, the valence bands have maxima at the zone-boundary point k = (0, 0, 1) (one valley) and at the zone-boundary point k = (0, 0, 1) (one valley, 0.27 eV lower). Here k is in the reciprocal axes of the conventional cell. Valleys with a barrier of under 15 meV between them count as one. Where two bands cross, the interpolation can make the crossing look like a valley.", "The sums count the calculated bands' states within 1.2 eV of the band edges, with BoltzTraP2's limit on the Fermi function's argument (fd._FD_XMAX) set to 60. For the second set, our script finds the mean squared velocity at each energy in bins of 0.005 meV, on up to eight randomly shifted k-meshes.", "BoltzTraP2 interpolated the bands from 192 k-points that symmetry leaves distinct, and misses further points near the edges by about 1 meV. The crystal's lattice planes lie up to 9.0 Å apart, so each k-point near a band edge was put on a line of 16 across the zone, at right angles to those planes. As a check, the sums were repeated with lines of half as many, and with a Fourier series that is smoother from one line to the next, each time with other random shifts. That changes the given tables of Seebeck coefficients and conductivities by 1% or less, with a coefficient's size taken as at least 86 μV/K and at most 500.", "The undoped values hang on the gap, and the coefficient above all on the assumption that electrons and holes have the same relaxation time. At 600 and 900 K they hold only for a perfect crystal, since a real one's defects can outnumber so few carriers. At 300 K so few carriers cross the gap that they aren't given.", "The highest power factor is sought among the dopings of 10¹⁷ to 10²¹ per cm³ that give the coefficient the carriers' own sign, and leave the Fermi level within 0.5 eV of the gap. At 600 and 900 K it is still rising at one of those limits. At 600 and 900 K its coefficient is under 100 μV/K in size, so the carriers' own conduction of heat would leave a poor thermoelectric."]}, "run_times": {"this_property": ["r²SCAN single point, 2 runs (7 atoms): 9 s (75 k-points) and 14 s (200 k-points) on 4 vCPUs (AMD EPYC).", "r²SCAN single point with band energies, 2 runs (7 atoms, 100 k-points): 11 s (bands at 3 k-points) and 23 s (bands at 60 k-points) on 4 vCPUs (AMD EPYC).", "r²SCAN+SOC single point with band energies, 2 runs (7 atoms, 72 k-points): 14 s (bands at 27 k-points) and 26 s (bands at 38 k-points) on 16 vCPUs (Intel Xeon).", "r²SCAN+SOC single point with band energies, 3 runs (7 atoms, 72 k-points): from 35 s (bands at 6 k-points) to 44 s (bands at 8 k-points) on 4 vCPUs (Intel Xeon), summing to 2.0 min.", "Gaussian-process model of a hybrid's correction to the bands, 3 runs: 1 to 2 s each on 4 vCPUs (AMD EPYC), summing to 4 s.", "HSE06+SOC single point with band energies, 2 runs (7 atoms, 25 k-points, light settings): 2.8 min (bands at 20 k-points) and 3.2 min (bands at 25 k-points) on 16 vCPUs (Intel Xeon).", "r²SCAN+SOC single point with band energies (7 atoms, 72 k-points, bands at 138 k-points): 2.3 min on 16 vCPUs (Intel Xeon).", "BoltzTraP2, band interpolation and Boltzmann transport, 3 runs (7 atoms, 18 bands): from 16 s to 21 s (both of those: 192 irreducible k-points) on 4 vCPUs (AMD EPYC), summing to 53 s.", "BoltzTraP2, band interpolation and search for valleys (7 atoms, 18 bands, 60 irreducible k-points): 3 s on 4 vCPUs (AMD EPYC).", "Together these used 2.7 vCPU-hours."]}}